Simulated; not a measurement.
{"formula": "AcSc(PO4)2", "space_group": "P-3m1", "property": "relaxed structure and formation energy", "method": {"name": "r²SCAN", "program": "dft", "known_error": "On oxides and halides in our tests, it missed measured formation enthalpies by 0.07 eV per atom and volumes by 1% on average."}, "notes": ["A learned potential took the relaxation's first steps, and DFT finished it. No distortion of lower symmetry was looked for, except any that an order of spins or orbitals brings, so the crystal may be unstable against one.", "The values with spin–orbit coupling rest on a further run, with no atom moved. All the others leave it out.", "The hull is built from a list of measured and predicted phases of these elements, in the same method. Most of those were relaxed by a learned potential and then loosely by DFT, which in a few left the potential's cell as it was.", "In our tests the cohesive energies of 22 transition metals missed by 0.4 eV per atom on average, and a compound carries its elements' errors in proportion.", "A label such as O1 counts that element's sites, in the structure's order.", "Our list of phases has no other structure of this formula, so none was compared.", "Actinium has no stable isotope, so this crystal is radioactive.", "The gap in r²SCAN is typically 20 to 30% too narrow, by our tests."], "values": {"formation_energy_eV_per_atom": -3.208, "energy_above_hull_meV_per_atom": 41, "cohesive_energy_eV_per_atom": 6.3, "band_gap_eV": 4.72, "gap_is_direct": true, "least_direct_gap_eV": 4.72, "density_g_per_cm3": 4.6, "volume_Å3_per_atom": 13.9, "magnetic_order": "none", "formation_energy_with_spin_orbit_eV_per_atom": -3.205, "band_gap_with_spin_orbit_eV": 4.72, "least_direct_gap_with_spin_orbit_eV": 4.72, "dimensions_of_bonding": 3, "is_polar": false, "nearest_neighbours_Å": {"P–O": 1.53, "Sc–O": 2.07, "Ac–O": 2.68}, "neighbours": {"Sc": "6 O at 2.07 Å [ScO₆ octahedron, angles 81 to 99°]", "Ac": "12 O (6 at 2.68 and 6 at 3.01 Å)", "P": "4 O at 1.53 Å", "O1": "1 P at 1.53 Å and 3 Ac at 3.01 Å", "O2": "1 P at 1.53 Å, 1 Sc at 2.07 Å (P–O–Sc 157°) and 1 Ac at 2.68 Å"}, "shortest_distances_of_other_pairs_Å": {"Sc–Ac": 3.56}, "lowest_mixture_of_other_formulas": [{"formula": "AcPO4", "space_group": "P2_1/c", "share_of_atoms": 0.5, "formation_energy_eV_per_atom": -3.333, "structure_is_by_analogy": true}, {"formula": "ScPO4", "space_group": "I4_1/amd", "share_of_atoms": 0.5, "formation_energy_eV_per_atom": -3.164, "structure_is_from": "the Materials Project"}], "energy_above_that_mixture_meV_per_atom": 41}, "structure": {"cell": {"a": 5.199, "c": 7.126}, "sites": [["Sc", "1a", 0, 0, 0], ["Ac", "1b", 0, 0, 0.5], ["P", "2d", "1/3", "2/3", 0.2633], ["O", "2d", "1/3", "2/3", 0.4781], ["O", "6i", 0.1722, 0.8278, 0.1932]], "relaxed_in": "r²SCAN", "before_relaxation": {"source": "a calculated one from the Alexandria database", "space_group": "P-3m1", "cell": {"a": 5.235, "c": 7.184}, "sites": [["Sc", "1a", 0, 0, 0], ["Ac", "1b", 0, 0, 0.5], ["P", "2d", "1/3", "2/3", 0.2638], ["O", "2d", "1/3", "2/3", 0.4783], ["O", "6i", 0.1719, 0.8281, 0.1935]]}}, "notes_on_the_results": {"notes": ["Through its 6 O, Sc shares faces with 2 Ac, and corners with 6 P. Through its 12 O, Ac shares faces with 2 Sc, and edges with 6 Ac and 6 P. Through its 4 O, P shares edges with 3 Ac, and corners with 3 Sc.", "The formation energy is relative to hcp Sc (ferromagnetic in r²SCAN, unlike the real metal; the moments lower that metal by about 40 meV per Sc atom), fcc Ac, black P (measured enthalpies usually start from red P or else from white P, which lies higher) and O₂ molecules.", "No moments survive from a start with parallel spins.", "The band gap is direct, at Γ."]}, "run_times": {"relaxation_and_ground_state": ["The learned potential PET-MAD, first guess at the structure, which DFT may not use (12 atoms): 16 s on 4 vCPUs (AMD EPYC).", "r²SCAN single point, 3 runs (12 atoms): from 8 s (36 k-points) to 25 s (288 k-points) on 4 vCPUs (Intel Xeon), summing to 58 s.", "r²SCAN relaxation (12 atoms, 72 k-points, 7 steps): 49 s on 4 vCPUs (Intel Xeon).", "r²SCAN single point with band energies, 2 runs (12 atoms, 72 k-points): 11 s (bands at 4 k-points) and 24 s (bands at 60 k-points) on 4 vCPUs (Intel Xeon).", "r²SCAN+SOC single point with band energies (12 atoms, 36 k-points, bands at 8 k-points): 53 s on 4 vCPUs (Intel Xeon).", "Together these used 14 vCPU-minutes."]}}